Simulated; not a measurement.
{"title": "Diffusion of Bi through WSi₂, by Si vacancies", "series": ["Bi in silicides, on a non-metal's site", "Guests in WSi₂, on the Si site"], "method": "Plane-wave PAW DFT in our DFT code, in a neutral periodic cell of the ideal crystal, of fixed size, at 0 K, with no zero-point energy or spin–orbit coupling. The learned potential PET-OMat-S 1.0 proposed starting structures, and gives none of the values. r²SCAN relaxed them with quicker settings: a 2×2×2 k-mesh, a smearing of 0.2 eV, coarser grids, larger cores for a host's late metals, and plane waves that fade out around 390 eV. r²SCAN's energies are single points at those structures, on a 5×5×5 mesh (interpolated from a coarser one) with that cutoff at 390 eV and a search for lower electronic and magnetic states, and are extrapolated from a smearing of 0.1 eV to none. PBEsol, RPBE and optB86b-vdW gave single points on the coarse mesh, with spin only where r²SCAN has moments and with those structures stretched to each one's own lattice, and take r²SCAN's correction for the mesh.", "search": "The potential found 14 forms and tried 38 paths between them. r²SCAN then made 8 relaxations, screened the saddles that could matter by single points, and made 3 climbing-image elastic bands, from bent starts. No saddle's vibrations were calculated. The search allows one vacancy, within 4.7 Å of the guest, and at most one host atom on a wrong site, so it leaves out clusters of vacancies. This is diffusion through the perfect lattice, while in a real film grain boundaries are often much faster.", "definitions": "The migration barrier is the highest saddle of the lowest path found on which the guest can travel without end, over the defect's lowest form. The pair has to travel as a whole, so the vacancy must also get round the guest, or leave it and come back. A binding energy is positive where the two attract. The activation energies are the highest saddle over the lone guest on its site, with and without the cost of making the vacancy, and hold at low temperature while few guests are paired. But where a vacancy costs less than the binding energy, most guests on these sites are paired in equilibrium, so the one with equilibrium vacancies counts from the pair, and equals the migration barrier. Clusters aren't allowed for. A guest that prefers another sort of site has to pay that difference too. A removed host atom goes to a reservoir at either of two limits. Each is where the host meets that pure element (body-centred cubic W; diamond-cubic Si) or, if that comes first, where the other element's vacancies cost nothing. Each method has its own limits, which are named as in r²SCAN. These are outer bounds, which ignore antisites, the host's other compounds and any that the guest would form. A relaxation volume is by how much the defect would swell the crystal at a fixed shape (which the bulk modulus also assumes), and directions are on the conventional cell's three axes.", "known_errors": "Against measurements, the main method's activation energies with equilibrium vacancies, taken at a pure element's chemical potential or midway between the two and not at these records' narrower limits, were 51% off on average (2.25 eV, and at worst 101% too high, for Mo in MoSi₂) for 10 cases in TiC, ZrC, NbC, NiAl, MoSi₂, TiSi₂, CoSi₂ and TiN, and 9 were too high. That misses our mark for the values. The other functionals erred alike. The cell's size and the search's limits explain a part. The rest, which wasn't tested, is probably that real samples are off stoichiometry, and diffuse by clusters of defects or along boundaries. So diffusion in a real film may be many decades faster. The barrier wasn't checked apart from the other terms. In tests, a final mesh 1.6 times as dense moved 9 barriers by 0.01 eV on average (0.4% of their size, and 0.03 eV at most), and 21 vacancies' formation energies by 0.03 eV on average (1.4% of their size, and 0.13 eV at most). Cells of twice the size moved 14 barriers by 0.09 eV on average (3.0% of their size, and 0.39 eV at most), and 12 vacancies' formation energies by 0.07 eV on average (2.3% of their size, and 0.29 eV at most). VASP in our DFT code's place moved 7 barriers by 0.01 eV on average (0.3% of their size, and 0.02 eV at most), and 4 vacancies' formation energies by 0.01 eV on average (0.3% of their size, and 0.02 eV at most). The search can miss a lower path or form. Of 53 routes that a test searched again, twice as hard and with other potentials, 4 ended with a saddle or a resting form over 0.1 eV lower, and 2 with one that much higher, by up to 23% of the barrier. Binding energies are less sure in proportion. The denser mesh moved 7 of them by 0.03 eV on average (9% of their size, and 0.06 eV at most), and the larger cells moved 10 by 0.04 eV (10%, and 0.14 eV at most).", "doubts": ["Some of these results are doubtful; see the notes after them."], "host": {"name": "WSi₂", "structure": "tetragonal MoSi₂ type", "space_group": "I4/mmm (139)", "r²SCAN lattice constants, Å": [3.212, 3.212, 7.804], "r²SCAN bulk modulus, GPa": 234, "supercell": "192 sites, at least 15.03 Å from their images", "formation energy, eV per atom": {"r²SCAN": -0.31, "PBEsol": -0.45, "RPBE": -0.3, "optB86b-vdW": -0.31}, "r²SCAN mean Bader charges, e": {"W": 0.09, "Si": -0.04}, "r²SCAN chemical potentials, in eV from the pure elements'": {"W-rich": {"W": 0.0, "Si": -0.47}, "Si-rich": {"W": -0.94, "Si": 0.0}}}, "values": {"migration barrier, eV": {"r²SCAN": 1.19, "PBEsol": 1.14, "RPBE": 1.07, "optB86b-vdW": 1.07}, "vacancy's formation energy, eV": {"against pure Si": {"PBEsol": 2.3, "RPBE": 1.8, "optB86b-vdW": 1.94}, "W-rich": {"PBEsol": 1.63, "RPBE": 1.35, "optB86b-vdW": 1.48}, "Si-rich": {"PBEsol": 2.3, "RPBE": 1.8, "optB86b-vdW": 1.94}}, "activation energy with equilibrium vacancies, eV": {"W-rich": {"r²SCAN": 1.4, "PBEsol": 1.54, "RPBE": 1.21, "optB86b-vdW": 1.33}, "Si-rich": {"r²SCAN": 1.87, "PBEsol": 2.21, "RPBE": 1.66, "optB86b-vdW": 1.79}}, "binding energy of the lowest pair, eV": {"r²SCAN": 1.35, "PBEsol": 1.23, "RPBE": 1.21, "optB86b-vdW": 1.22}, "activation energy at a fixed concentration of vacancies, eV": {"r²SCAN": -0.16, "PBEsol": -0.09, "RPBE": -0.14, "optB86b-vdW": -0.15}, "r²SCAN binding energy of a pair 4.12 Å apart, partly with the quicker settings, eV": 0.29, "the path's highest hop that moves the guest": {"in which": "the guest moves 1.96 Å", "its top over the lowest pair, eV": {"r²SCAN": 0.59, "PBEsol": 0.53, "RPBE": 0.46, "optB86b-vdW": 0.5}}, "directions": "That barrier is for travel within the (0 0 1) plane or any equivalent. A vacancy that goes further than 4.7 Å from the guest wasn't tried, and might open more directions at that barrier.", "migration barrier in all three dimensions (an upper bound), eV": {"r²SCAN": 2.19, "PBEsol": 2.04, "RPBE": 1.94, "optB86b-vdW": 1.86}}, "rates": {"about": "Each is log₁₀ of a rate in s⁻¹, as ν exp(−E/kT) with that functional's energy. ν is 5.5 THz, the frequency in a sine-shaped well of the limiting hop's r²SCAN height, length and mass. That leaves out the entropy and the number of equivalent hops, which can add two or more decades, and an error of 0.1 eV is 0.75 decades at 400 °C.", "one pair's passages over the highest saddle": {"100 °C": {"r²SCAN": -3.4, "PBEsol": -2.7, "RPBE": -1.7, "optB86b-vdW": -1.7}, "400 °C": {"r²SCAN": 3.8, "PBEsol": 4.2, "RPBE": 4.7, "optB86b-vdW": 4.7}, "800 °C": {"r²SCAN": 7.1, "PBEsol": 7.4, "RPBE": 7.7, "optB86b-vdW": 7.7}}}, "the lowest form, in r²SCAN": {"form": "The guest is on a site of Si, 0.2 Å from its centre. Empty site: Si (2.4 Å from the guest).", "guest's nearest atoms' distances, Å": {"W": [2.68, 2.68, 2.68, 2.68, 2.83], "Si": [2.83, 2.83, 2.83, 2.83, 3.24, 3.24, 3.24, 3.24]}, "guest's Bader charge, e": -0.05, "guest's Bader volume, Å³": 19.3, "guest's moment, μB": 0.0, "relaxation volume, Å³": 10.2, "atoms around the guest (x y z from it, Å)": "W -1.73 -1.73 1.09; W -1.73 1.73 1.09; W 1.73 -1.73 1.09; W 1.73 1.73 1.09; Si -1.67 1.67 -1.55; Si 1.67 1.67 -1.55; Si -1.67 -1.67 -1.55; Si 1.67 -1.67 -1.55; W 0.00 0.00 -2.83; Si 0.00 -3.23 -0.19; Si -3.23 0.00 -0.19; Si 3.23 0.00 -0.19; Si 0.00 3.23 -0.19"}, "the highest saddle, in r²SCAN": {"on a hop in which": "an atom of Si moves 2.47 Å", "that atom's nearest atoms' distances, Å": {"Si": [2.34, 2.49, 2.99], "W": [2.4, 2.5, 2.59], "Bi": [2.8]}, "guest's nearest atoms' distances, Å": {"W": [2.67, 2.7, 2.73, 2.77, 2.81], "Si": [2.7, 2.73, 2.76, 2.79, 2.8, 3.17, 3.27, 3.31]}, "guest's Bader charge, e": 0.0, "guest's Bader volume, Å³": 18.0, "guest's moment, μB": 0.0, "relaxation volume, Å³": 12.5, "atoms around the guest (x y z from it, Å)": "W -0.09 -0.15 -2.66; W 1.66 1.52 1.48; Si -1.70 1.68 -1.26; Si 1.65 -1.75 -1.29; W -1.75 1.50 1.46; Si -0.05 -0.08 2.76; W 1.60 -1.75 1.43; Si -1.73 -1.77 -1.28; Si 1.34 2.30 -0.87; W -1.69 -1.75 1.41; Si 3.17 -0.07 0.08; Si -3.27 -0.09 0.10; Si -0.04 -3.31 0.10"}, "path": {"about": "Energies here are r²SCAN's with the quicker settings, over form A, which is the lowest with the final ones. These hops can be repeated without end, and each round advances the guest by 1.61 Å along [0 1 0] on average.", "forms": {"A": {"energy, eV": 0.0, "form": "The guest is on a site of Si, 0.2 Å from its centre. Empty site: Si (2.4 Å from the guest)."}, "B": {"energy, eV": 0.11, "form": "The guest is on a site of Si, 0.33 Å from its centre. Empty site: Si (2.3 Å from the guest)."}, "C": {"energy, eV": 0.89, "form": "The guest is on a site of Si, 0.1 Å from its centre. Empty site: Si (3.1 Å from the guest)."}}, "hops": [{"from": "B", "to": "C", "in which": "an atom of Si moves 2.47 Å", "top, eV": 1.2}, {"from": "C", "to": "B", "in which": "an atom of Si moves 2.47 Å", "top, eV": 1.2}, {"from": "B", "to": "B", "in which": "the guest moves 1.96 Å", "top, eV": 0.61}]}, "notes_on_the_results": {"doubts": ["In r²SCAN the guest and a vacancy on the Si sites still attract by 0.29 eV when 4.12 Å apart. If that comes from the cell's size, that site's solution, binding and activation energies are off by up to as much."]}, "run_times": ["r²SCAN relaxation of the perfect supercell, in our DFT code (192 atoms): 130 s on 16 vCPUs (AMD EPYC).", "r²SCAN single points at the full cutoff, on the fine mesh with a search for lower electronic states, and on the coarse mesh, in our DFT code, 2 runs (191 to 192 atoms): 823 to 956 s each on 32 vCPUs (AMD EPYC).", "single points in PBEsol, RPBE, optB86b-vdW, in our DFT code, 2 runs (191 to 192 atoms): 189 to 265 s each on 8 vCPUs (AMD EPYC).", "relaxations of a reference crystal or molecule in each functional, in our DFT code, 8 runs (1 to 8 atoms): 4 to 53 s each on 8 vCPUs (AMD EPYC, Intel Xeon 6975P-C).", "a search for forms and paths with the learned potential PET-OMat-S 1.0, which only proposes structures (191 atoms): 477 s on 8 vCPUs (AMD EPYC).", "a stretch of the search for the lowest path, which is many r²SCAN relaxations and elastic bands, in our DFT code (191 atoms): 89 s on one H100.", "r²SCAN single points at the full cutoff, on the fine mesh with a search for lower electronic states, and on the coarse mesh, in our DFT code, 5 runs (191 to 192 atoms): 43 to 53 s each on one H100.", "single points in PBEsol, RPBE, optB86b-vdW, in our DFT code, 2 runs (191 to 192 atoms): 11 to 33 s each on one H100.", "a search for single sites' forms with the learned potential PET-OMat-S 1.0, which only proposes structures, 2 runs (191 to 192 atoms): 81 to 248 s each on 4 vCPUs (AMD EPYC, Intel Xeon).", "r²SCAN relaxations of one site, in our DFT code, 2 runs (191 to 192 atoms): 141 to 254 s each on 8 vCPUs (AMD EPYC, Intel Xeon 6975P-C)."]}